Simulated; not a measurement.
{"guest": "I", "face": "C54-TiSi₂(111)", "about": "I in place of Si, from the face inwards. That bears on whether it gathers at the face of a growing film of TiSi2, or is buried in it. The face was cut from the crystal with a = 4.81, b = 8.27, c = 8.54 Å, with Si outermost.", "method": "Plane-wave PAW DFT in VASP 6.6.1, with its usual datasets at 450 eV. rev-vdW-DF2 made the structures, from the proposals of the learned potential PET-MAD. RPBE, BEEF-vdW and r²SCAN+rVV10 are single points on those, with all lengths scaled to each one's own lattice. The face is an ideal one, in a small cell with no other defect, and energies are electronic unless they say otherwise. The slab is Ti18Si36, 10.6 Å thick with its lowest 15 atoms held, in a cell of 0.68 nm² by 24.4 Å. Its k-mesh is 3×2 shifted for structures and 5×4 shifted for energies, which are extrapolated from a Gaussian smearing of 0.2 eV, and have a dipole correction. The slab's runs have no spin, and each state was tested for a magnet from one start in rev-vdW-DF2. As the clean slab relaxed, an atom moved by 1.07 Å from the ideal cut. Against rev-vdW-DF2's, lengths are +0.7% in RPBE, -0.1% in BEEF-vdW, -0.4% in r²SCAN+rVV10. The guest is counted from HI less ½ H2, in the gas, and the atom that it replaces from solid Si, which needn't be in equilibrium with this compound.", "search": "One Si atom was replaced in each of 4 of its planes. At each site, PET-MAD relaxed 32 starts up to 1.5 Å off the site, and DFT the lowest one or two that stayed within 2.4 Å of it and left the other atoms on theirs. Any structure in which whole planes of the film had slid was set aside, even if lower, since these values are for the unfaulted film. The guest may be lower between the atoms, on top of the face, or where a neighbour has filled the site, none of which is sought here, and nor is any barrier.", "known_errors": ["Our check against measurements, mostly quoted ones, had only lone atoms in pure metals, with no halogen and only two on a lattice site. It added the interstitials' zero-point energies. For the deepest H's energy against the enthalpy of solution in the bulk, in 14 cases (H), rev-vdW-DF2 was off by a mean 0.11 eV (24% of their mean size), and by 21% in the changes between them, which met our mark. The first figure is 42% in RPBE, 52% in BEEF-vdW and 23% in r²SCAN+rVV10. For the face's state against the deepest, beside the enthalpy of segregation, in 15 cases (C, S, Si and H), rev-vdW-DF2 was off by a mean 0.29 eV (23% of their mean size), and by 56% in the changes between them, which missed our mark. The first figure is 25% in RPBE, 25% in BEEF-vdW and 30% in r²SCAN+rVV10. Those on a lattice site were off by 0.70 eV (50%) and 0.75 eV (79%), against measurements that we had marked beforehand as weak.", "In random samples, the differences between a case's states and tops moved by a mean 0.01 eV (1% of their mean size) and at most 0.10 eV, in 174 cases, with two more k-points each way in rev-vdW-DF2. Lone atoms' formation energies then moved by a mean 0.01 eV (1% of their mean size) and at most 0.14 eV, in 171 cases. The Bader charges' grid wasn't tested.", "Our DFT code, a second code with its own datasets, differed on the energies between states and tops by a mean 0.02 eV (1% of their mean size) and at most 0.14 eV, in 122 cases, and in r²SCAN+rVV10 by a mean 0.02 eV (1% of their mean size) and at most 0.15 eV, in 122 cases. It didn't repeat the formation energies.", "On lattice sites, a larger slab moved those differences in rev-vdW-DF2 by a mean 0.11 eV (13% of their mean size) and at most 0.53 eV, in 18 cases, and the formation energies by a mean 0.09 eV (5% of their mean size) and at most 0.59 eV, in 20 cases.", "Between the atoms, a larger slab moved those differences in rev-vdW-DF2 by a mean 0.08 eV (4% of their mean size) and at most 0.37 eV, in 9 cases, and the formation energies by a mean 0.05 eV (4% of their mean size) and at most 0.20 eV, in 9 cases.", "With three times the starts, on the same potential, 1 of 119 states and 1 of 15 tops were new or over 0.05 eV lower."], "sites": [{"site_under_the_outermost_atoms_Å": 0.0, "the_guest_lies": "beside or over the vacancy, rather than in it", "formation_energy_eV": {"rev-vdW-DF2": -1.64, "RPBE": -1.04, "BEEF-vdW": -1.42, "r²SCAN+rVV10": -1.62, "range": "0.60 eV, 42% of their mean size", "signs": "agree"}, "energy_over_that_at_4.4_Å_eV": {"rev-vdW-DF2": -4.04, "RPBE": -4.24, "BEEF-vdW": -4.35, "r²SCAN+rVV10": -4.41, "range": "0.37 eV, 9% of their mean size", "signs": "agree"}, "in_rev-vdW-DF2": {"move_off_the_site_Å": 1.22, "height_over_the_clean_face's_outermost_atoms_Å": 0.88, "nearest_neighbours_Å": {"Ti": [2.94, 2.98, 3.02], "Si": [3.29, 3.4, 3.51]}, "bader_charge_e": -0.5, "largest_move_of_a_film_atom_Å": 0.23, "it_and_its_neighbours_Å": "I 0.00 0.00 0.88; Ti 2.04 -1.07 -0.94; Ti -0.96 -1.14 -1.70; Ti -1.59 1.82 -0.94; Si 0.65 0.84 -2.24; Si 0.74 2.86 -0.81; Si 0.57 -3.10 -0.68"}}, {"site_under_the_outermost_atoms_Å": 0.6, "the_guest_lies": "beside or over the vacancy, rather than in it", "formation_energy_eV": {"rev-vdW-DF2": -0.93, "RPBE": -0.3, "BEEF-vdW": -0.64, "r²SCAN+rVV10": -0.85, "range": "0.63 eV, 93% of their mean size", "signs": "agree"}, "energy_over_that_at_4.4_Å_eV": {"rev-vdW-DF2": -3.33, "RPBE": -3.51, "BEEF-vdW": -3.57, "r²SCAN+rVV10": -3.65, "range": "0.32 eV, 9% of their mean size", "signs": "agree"}, "in_rev-vdW-DF2": {"move_off_the_site_Å": 1.52, "height_over_the_clean_face's_outermost_atoms_Å": 0.62, "nearest_neighbours_Å": {"Ti": [2.84, 2.85, 2.91], "Si": [3.22, 3.29]}, "bader_charge_e": -0.52, "largest_move_of_a_film_atom_Å": 0.28, "it_and_its_neighbours_Å": "I 0.00 0.00 0.62; Ti -1.02 1.15 -1.76; Ti 2.07 1.18 -0.95; Ti -1.72 -1.78 -0.93; Si 0.64 3.09 -0.02; Si 0.26 -3.21 -0.07"}}, {"site_under_the_outermost_atoms_Å": 3.1, "the_guest_lies": "in the site", "formation_energy_eV": {"rev-vdW-DF2": 2.37, "RPBE": 3.2, "BEEF-vdW": 2.91, "r²SCAN+rVV10": 2.8, "range": "0.83 eV, 29% of their mean size", "signs": "agree"}, "energy_over_that_at_4.4_Å_eV": {"rev-vdW-DF2": -0.03, "RPBE": 0.0, "BEEF-vdW": -0.01, "r²SCAN+rVV10": 0.0, "range": "0.03 eV, of values near zero", "signs": "too near zero to tell"}, "in_rev-vdW-DF2": {"move_off_the_site_Å": 0.08, "height_over_the_clean_face's_outermost_atoms_Å": -3.06, "nearest_neighbours_Å": {"Ti": [2.62, 2.65, 2.76, 2.78, 2.87], "Si": [2.76, 2.83, 2.85, 3.0, 3.06, 3.18, 3.19]}, "bader_charge_e": -0.64, "largest_move_of_a_film_atom_Å": 0.48, "it_and_its_neighbours_Å": "I 0.00 0.00 -3.06; Ti 0.94 1.07 -0.85; Ti -0.03 -2.09 -4.69; Ti -2.22 0.98 -1.74; Si -2.50 -1.15 -3.37; Ti 0.82 0.89 -5.56; Si 1.81 2.14 -3.44; Si -1.51 1.97 -4.46; Ti 1.54 -2.02 -1.72; Si 2.40 -1.18 -4.41; Si -0.74 -0.71 -0.17; Si 3.08 0.04 -2.29; Si -0.65 3.03 -2.30"}}, {"site_under_the_outermost_atoms_Å": 4.4, "the_guest_lies": "in the site", "formation_energy_eV": {"rev-vdW-DF2": 2.4, "RPBE": 3.21, "BEEF-vdW": 2.93, "r²SCAN+rVV10": 2.8, "range": "0.81 eV, 29% of their mean size", "signs": "agree"}, "in_rev-vdW-DF2": {"move_off_the_site_Å": 0.1, "height_over_the_clean_face's_outermost_atoms_Å": -4.3, "nearest_neighbours_Å": {"Ti": [2.63, 2.65, 2.74, 2.83, 2.83], "Si": [2.76, 2.76, 2.87, 2.98, 3.01, 3.19]}, "bader_charge_e": -0.64, "largest_move_of_a_film_atom_Å": 0.38, "it_and_its_neighbours_Å": "I 0.00 0.00 -4.30; Ti -2.44 -0.89 -4.65; Ti 1.54 2.13 -4.67; Ti 2.24 -0.96 -5.55; Si 0.85 1.34 -2.04; Si -0.03 -2.10 -6.10; Ti -1.52 2.02 -5.56; Ti -0.75 -0.83 -1.70; Si 1.55 -1.99 -2.93; Si -2.41 1.20 -3.03; Si 0.75 1.12 -6.99; Si -0.81 -2.93 -3.31"}}], "run_times": ["rev-vdW-DF2 single points on a crystal at several volumes in VASP, 2 runs (2 to 6 atoms): 395 to 784 s each on 16 vCPUs (AMD EPYC).", "RPBE single points on a crystal at several volumes in VASP, 2 runs (2 to 6 atoms): 23 to 281 s each on 16 vCPUs (AMD EPYC).", "BEEF-vdW single points on a crystal at several volumes in VASP, 2 runs (2 to 6 atoms): 395 to 917 s each on 16 vCPUs (AMD EPYC).", "r²SCAN+rVV10 single points on a crystal at several volumes in VASP, 2 runs (2 to 6 atoms): 367 to 1,004 s each on 16 vCPUs (AMD EPYC).", "a search with the learned potential PET-MAD, 5 runs (54 atoms): 51 to 61 s each on 16 vCPUs (AMD EPYC, Intel Xeon).", "rev-vdW-DF2 relaxation of a slab in VASP, with the learned potential PET-MAD choosing the steps, 7 runs (54 atoms): 280 to 732 s each on 16 vCPUs (AMD EPYC, Intel Xeon).", "rev-vdW-DF2 single point on a slab in VASP, with Bader's charges by critic2, 5 runs (54 atoms): 620 to 1,126 s each on 16 vCPUs (AMD EPYC, Intel Xeon).", "RPBE, BEEF-vdW and r²SCAN+rVV10 single points on a slab in VASP, 5 runs (54 atoms): 1,650 to 4,250 s each on 16 vCPUs (AMD EPYC, Intel Xeon).", "rev-vdW-DF2 test for spin in VASP, 5 runs (54 atoms): 691 to 1,102 s each on 16 vCPUs (AMD EPYC).", "rev-vdW-DF2 relaxation of a molecule, and its single points in four functionals, in VASP, 2 runs (2 atoms): 132 to 291 s each on 16 vCPUs (AMD EPYC, Intel Xeon)."]}